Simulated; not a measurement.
{"series": "Ir(CH2CHCHCH2)(Cp)* + O* → Ir(Cp)* + CH2CHCH(CH2)O* (Cp is cyclopentadienyl, C5H5), on the clean faces of conductors", "what_changes": "the face", "about": "These values are gathered from the members' own records, and the series may have further members that aren't given here. A pair of members is compared in the methods that have both. The methods disagree on it if two put it in opposite orders, each by more than any stated margin, and it's otherwise too close to tell if one is within that margin. Signs are counted likewise. A percentage is null where the mean size is within the margin. Agreement between methods doesn't show that they're right.", "quantities": [{"quantity": "the reaction's energy, in eV", "methods_and_checks": ["Plane-wave PAW DFT. rev-vdW-DF2 made the structures and vibrations, from starts that learned potentials proposed, and r²SCAN+rVV10, optB88-vdW and RPBE are single points on those structures. optB88-vdW is close kin to rev-vdW-DF2, so their agreement shows little, and RPBE has no dispersion, so it binds large fragments too weakly. A star marks what is adsorbed. Each fragment is alone in its cell on a clean face, where a film that grows is crowded and rough. Energies are electronic, with no zero-point energy unless they say so. Against 9 binding energies of H, O and small molecules on Ru, Rh and Ir, derived from measurements, the mean absolute error was 0.33 eV (29% of the mean size) in rev-vdW-DF2, 0.49 (43%) in r²SCAN+rVV10, 0.33 (29%) in optB88-vdW and 0.29 (25%) in RPBE. In rev-vdW-DF2, all of them were too strong. RPBE's error is mostly that of NH₃ and two alkanes, which it binds too weakly or not at all. In rev-vdW-DF2, 7 differences between them of over 0.2 eV (0.61 on average) were 25% off, and 100% had the right sign. So rev-vdW-DF2 missed our pass mark (0.2 eV and 25%, with differences under 50% off and 85% right in sign). Trends between faces are barely tested. No measured case had a halogen, a precursor or a large ligand, or was on Mo or a compound. In all 26 whole reactions that were checked against tabulated enthalpies (of metal halides, carbonyls and RuO₄), all four methods put the way from the gaseous precursor to the film too far uphill, by a mean 1.6 to 1.9 eV a molecule (47% to 57% of the mean size). Their spread doesn't show this error, and how it's shared among the steps is unknown."], "members": [{"member": "Ir(100)", "note": "Ir(CH2CHCHCH2)(Cp)* is taken as it lands from the gas, with no full bond from its Ir to the slab. A form with one may be much lower, and may be the one in which it lands on another face.", "rev-vdW-DF2": -3.72, "r²SCAN+rVV10": -4.0, "optB88-vdW": -3.73, "RPBE": -3.31}, {"member": "Ir(111)", "note": "Ir(CH2CHCHCH2)(Cp)* is taken as it lands from the gas, with no full bond from its Ir to the slab. A form with one may be much lower, and may be the one in which it lands on another face.", "rev-vdW-DF2": -2.73, "r²SCAN+rVV10": -2.91, "optB88-vdW": -2.66, "RPBE": -2.07}], "agreement": {"margin": 0.05, "all methods but RPBE": {"on_each_member's_sign": {"agree": 2, "disagree": 0}, "on_each_pair's_order": {"agree": 1, "disagree": 0}}, "all methods": {"on_each_member's_sign": {"agree": 2, "disagree": 0}, "on_each_pair's_order": {"agree": 1, "disagree": 0}}, "r²SCAN+rVV10 against rev-vdW-DF2": {"on_each_member's_sign": {"agree": 2, "disagree": 0}, "on_each_pair's_order": {"agree": 1, "disagree": 0}, "mean_difference": -0.23, "mean_absolute_difference_as_percent_of_the_mean_size": 7.1, "mean_absolute_difference_in_changes_between_members_as_percent_of_their_mean_size": 10.1}, "optB88-vdW against rev-vdW-DF2": {"on_each_member's_sign": {"agree": 2, "disagree": 0}, "on_each_pair's_order": {"agree": 1, "disagree": 0}, "mean_difference": 0.03, "mean_absolute_difference_as_percent_of_the_mean_size": 1.2, "mean_absolute_difference_in_changes_between_members_as_percent_of_their_mean_size": 8.1}, "RPBE against rev-vdW-DF2": {"on_each_member's_sign": {"agree": 2, "disagree": 0}, "on_each_pair's_order": {"agree": 1, "disagree": 0}, "mean_difference": 0.535, "mean_absolute_difference_as_percent_of_the_mean_size": 16.6, "mean_absolute_difference_in_changes_between_members_as_percent_of_their_mean_size": 25.3}}}]}